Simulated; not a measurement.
{"fragment": "SiCl", "formula": "SiCl", "covered_by": "O*, 18 in the cell, or 14.5 a nm²", "face": "tetragonal MoSi₂(112)", "about": "Part of a network of reactions for the thermal atomic layer deposition of MoSi2 on itself. The slab was cut from the crystal at rev-vdW-DF2's lattice (a = 3.215, c = 7.867 Å), and is 8.3 Å thick, with its lowest 57% of atoms held and Si outermost. In rev-vdW-DF2 it had the lowest surface energy of 19 endings of 9 low-index faces that aren't polar, each in its smallest cell, at chemical potentials midway between those of the film's equilibria with its two neighbouring solids. In rev-vdW-DF2's tests of this slab with Cl, CO and an adatom, a finer k-mesh than the energies' moved an energy of adsorption by up to 0.02 eV (1.8%), a wider cell (where the site was the same) by 0.03 eV (2.3%), and more held layers by 0.09 eV (7.4%), where the percentages are of those energies' mean size. Its outer atoms shift off their symmetric places, in patterns that lie within 0.02 eV a cell of one another. The film is taken to be this form of the crystal, though it may grow in another, or be amorphous.", "method": "Plane-wave PAW DFT in our DFT code. rev-vdW-DF2 made the structures and vibrations, from starts that learned potentials proposed, and r²SCAN+rVV10, optB88-vdW and RPBE are single points on those structures. optB88-vdW is close kin to rev-vdW-DF2, so their agreement shows little. RPBE has no dispersion, so it binds large fragments too weakly, to the slab and to each other. A star marks what is adsorbed. Energies are electronic, with no zero-point energy unless they say so. PET-MAD ran with D3 dispersion. The slab is Mo24Si60, with its lowest 48 atoms held, in a cell of 1.24 nm² by 25 Å, with a dipole correction. Its k-mesh is 2×2 shifted for structures and 3×3 for energies, which are extrapolated from a Gaussian smearing of 0.2 eV. Each energy had a search for lower electronic states. rev-vdW-DF2's also tested for a magnet, and the other methods have spin only where it found one. In a bond or a structure the slab's atoms are marked (s) and the layer's (l), and z is from the slab's highest atom under the layer alone. Atoms count as bonded within 1.22 times the sum of their covalent radii plus 0.1 Å, and hollows of different stacking aren't told apart. Wavenumbers are with the slab held still, so by the reduced mass the stretch of a bond to one of its atoms is too low, by up to about half where that atom is much the lighter. The layer is held still too, so the stretch of a heavy atom's bond to one of its light atoms can be several times too low. The layer's copies are spectators, and whatever the equation names is added to them. Every structure has that same count, which stay whole on the slab but are arranged anew, and its energy is taken against the layer alone, as its own search arranged it, which needn't be the lowest way. What is added can squeeze the spectators into the rest of a small cell, which can cost more than on a wide face at this coverage. Only a metal atom that is added, bare or in a complex, may bond to spectators, and not if one of its ligands is their like. Any other bond to one counts as another species, and so as another step. Whether such a layer would form, or last at a process's temperature, isn't tested here.", "the_layer_alone_in_rev-vdW-DF2": {"copies_by_their_bonds": {"O to 2 Si": 11, "O to 1 Mo and 2 Si": 6, "O to 1 Mo and 1 Si": 1}, "it_rebuilds_the_face": "It moves atoms of the slab by up to about 1.6 Å."}, "known_errors": ["Against 9 binding energies of H, O and small molecules on Ru, Rh and Ir, derived from measurements, the mean absolute error was 0.33 eV (29% of the mean size) in rev-vdW-DF2, 0.49 (43%) in r²SCAN+rVV10, 0.33 (29%) in optB88-vdW and 0.29 (25%) in RPBE. In rev-vdW-DF2, all of them were too strong. RPBE's error is mostly that of NH₃ and two alkanes, which it binds too weakly or not at all. In rev-vdW-DF2, 7 differences between them of over 0.2 eV (0.61 on average) were 25% off, and 100% had the right sign. So rev-vdW-DF2 missed our pass mark (0.2 eV and 25%, with differences under 50% off and 85% right in sign). Trends between faces are barely tested. No measured case had a halogen, a precursor or a large ligand, or was on Mo or a compound.", "That check is of clean faces. Among spectators only two values were checked, water's binding among O on Ru and CO's barrier to burning among O on Rh (with 0.44 of a layer, against the measured 0.5), and the mean absolute error was 0.18 eV (20% of the mean size) in rev-vdW-DF2, 0.33 (37%) in r²SCAN+rVV10, 0.18 (21%) in optB88-vdW and 0.27 (30%) in RPBE. These are too few for a pass.", "A lower arrangement may exist. A fragment that is no step's reactant has seldom had such a start.", "Of 161 random states and tops on covered faces, a search twice as long from another seed found one lower by over 0.1 eV for 29 (18%), by 1.12 eV at most, and only a higher one for 25. It found one for 1 of the 2 that had none.", "In 14 random cases with no spin in the narrower cells, VASP's r²SCAN+rVV10 gave the saddles' heights over their two ends within 0.008 eV of this program's on average (1.0% of their mean size), and 0.04 eV at worst."], "search": "The learned potential PET-MAD relaxed 56 starts, and then 48 changes to the lowest. Some were set aside, as it bonded to a spectator (21 starts); one of the slab's atoms left its site (5 starts); it broke up (5 starts). Another learned potential relaxed the lowest again. DFT relaxed 4 of the proposed structures.", "reaction": "SiH4(g) + HCl(g) → SiCl* + 2.5 H2(g)", "its_energy_eV": {"covered": {"rev-vdW-DF2": -0.46, "r²SCAN+rVV10": -0.22, "optB88-vdW": -0.62, "RPBE": 0.48, "range": "1.10 eV, 247% of their mean size (0.40 eV without RPBE)", "signs": "differ, but only by RPBE's"}, "clean": {"rev-vdW-DF2": -1.1, "r²SCAN+rVV10": -1.13, "optB88-vdW": -0.98, "RPBE": -0.62}}, "rise_from_the_clean_face_eV": {"rev-vdW-DF2": 0.64, "r²SCAN+rVV10": 0.91, "optB88-vdW": 0.36, "RPBE": 1.09, "range": "0.73 eV, 97% of their mean size (0.55 eV without RPBE)", "signs": "agree"}, "in_rev-vdW-DF2": {"bonded": "Si to 2 Si", "bonded_on_the_clean_face": "Si to 1 Mo and 4 Si", "bonds_to_the_slab_Å": {"Si1–Si(s)": [2.37, 2.41]}, "own_bonds_Å": {"Si1–Cl2": 2.1}, "bader_charge_e": 0.11, "bader_charges_e": {"Si1": 0.81, "Cl2": -0.7}, "work_function_eV": {"the_layer_alone": 6.2, "with_it": 6.06}, "wavenumbers_cm-1": "74 91 134 214 336 483", "to_the_nearest_spectators_Å": ["Si1–O(l) 3.11", "Si1–O(l) 3.11", "Si1–O(l) 3.11"], "structure_Å": "Si1 0.00 0.00 0.86; Cl2 1.70 -0.65 1.90; Si(s) 0.64 1.84 -0.56; Si(s) -0.47 -1.72 -0.69; O(l) -2.30 -1.46 -0.65; O(l) 1.23 -1.94 -1.24; O(l) 2.09 2.20 0.18"}, "doubts": ["Some of these results are doubtful; see the notes after them."], "notes_on_the_results": {"doubts": ["SiCl*, with the layer, moves an atom of the slab by about 1.6 Å, so it doesn't simply lie on the face as that was cut.", "SiCl* on the clean face moves distant atoms of the slab by up to 0.44 Å, so its energy may include a change of the face itself."]}, "run_times": ["a search for a fragment's layers with the learned potential PET-MAD (105 atoms): 2,355 s on 16 vCPUs (AMD EPYC).", "anneals by molecular dynamics, and relaxations with a learned potential, and not DFT (102 atoms): 101 s on one shared H100.", "relaxations with a learned potential, and not DFT, 2 runs (102 to 104 atoms): 1 s each on one shared H100.", "rev-vdW-DF2 relaxation of a slab in our DFT code, 8 runs (102 to 104 atoms): 59 to 253 s each on 16 vCPUs (AMD EPYC, Intel Xeon).", "rev-vdW-DF2 single point on a slab in our DFT code, with a search for lower electronic states, 3 runs (102 to 104 atoms): 22 to 205 s each on 16 vCPUs (AMD EPYC).", "a search for a fragment's poses with the learned potential PET-MAD (86 atoms): 157 s on 16 vCPUs (AMD EPYC).", "a search for a fragment's poses among spectators with the learned potential PET-MAD (104 atoms): 794 s on 16 vCPUs (Intel Xeon).", "r²SCAN+rVV10 single point on a slab in our DFT code, with a search for lower electronic states, 2 runs (102 to 104 atoms): 142 to 164 s each on 16 vCPUs (AMD EPYC).", "optB88-vdW single point on a slab in our DFT code, with a search for lower electronic states, 2 runs (102 to 104 atoms): 37 to 51 s each on 16 vCPUs (AMD EPYC).", "RPBE single point on a slab in our DFT code, with a search for lower electronic states, 2 runs (102 to 104 atoms): 32 s each on 16 vCPUs (AMD EPYC).", "rev-vdW-DF2 force constants of an adsorbate by finite differences in our DFT code (104 atoms): 140 s on 16 vCPUs (AMD EPYC)."]}